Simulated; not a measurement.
{"formula": "Cs2CeW3O12", "space_group": "R-3m", "property": "Bader charges", "method": {"name": "r²SCAN, with Bader's analysis of the density", "program": "our DFT code", "known_error": "In our tests on over 100 crystals, our DFT code's and VASP's mean charges of an element differed by 0.01 e in the median, and by about 0.3 e at most, in perchlorates, where our DFT code's match a calculation with all the electrons."}, "notes": ["A Bader charge is not an oxidation state: in a salt it's usually smaller, and in an alloy it also counts how the atoms share the space.", "Our own script averages the atoms' charges, and gives any maximum of the density on a bond between two like atoms of a non-metal or metalloid to those atoms.", "The values leave out spin–orbit coupling.", "The remaining notes are on the crystal's structure and ground state.", "The gap in r²SCAN is typically 20 to 30% too narrow, by our tests.", "With spin–orbit coupling a gap in r²SCAN is usually too narrow, so it needn't be nearer the real one than the gap without."], "structure": {"cell": {"a": 7.368, "c": 19.048}, "sites": [["Cs", "6c", 0, 0, 0.38], ["Ce", "3a", 0, 0, 0], ["W", "9d", 0.5, 0, 0.5], ["O", "18h", 0.1221, 0.8779, 0.1788], ["O", "18h", 0.1417, 0.8583, 0.9308]], "relaxed_in": "r²SCAN", "starting_structure": "a calculated one from the Alexandria database"}, "values": {"mean_charges_e": {"Cs": 0.92, "Ce": 2.44, "W": 3.19, "O": -1.16}, "mean_basin_volumes_Å3": {"Cs": 38.1, "Ce": 15.8, "W": 8.6, "O": 15.1}}, "ground_state": {"method": "r²SCAN", "program": "our DFT code", "energy_above_hull_meV_per_atom": 49, "magnetic_order": "none"}, "run_times": {"this_property": ["Our DFT code, r²SCAN single point with Bader charges (18 atoms, 5×5×5 k-mesh): 50 s on 4 vCPUs (Intel Xeon)."]}}